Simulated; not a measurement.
{"formula": "Ti5Co6Zn", "space_group": "Immm", "property": "magnetocrystalline anisotropy and orbital moments", "method": {"name": "r²SCAN with spin–orbit coupling, in the projected form, by second variation, summed by tetrahedra, without the spins' canting", "program": "dft", "known_error": "On 20 ferromagnetic metals in our tests, given their measured structures and orders, it had the measured easy direction for 16 and the anisotropy constant within a factor of two for 10, but another order can reverse its sign. r²SCAN has no unique form for spins that can tilt. On 60 random magnets with small cells, in the DFT code but with smearing, older PAW data and coarser k-meshes, the spin–orbit part in its multicollinear form, which we trust less, differed from the projected form's by a median of 21%, and had the other sign for 6."}, "notes": ["The anisotropy field is 2K/M, the magnetic hardness is √(K/μ₀M²), and the bound on the energy product is for a coercivity as large as that field.", "The anisotropy is for 0 K, and includes the dipolar energy. We haven't tested the orbital moments against measurements.", "An element's sites are numbered as they come in the structure.", "The remaining notes are on the crystal's structure and ground state.", "r²SCAN puts the magnetic metals Cr, Fe and Co too low in energy beside many of their compounds, so one that has been made can seem unstable, most of all where that element is among its competing phases.", "r²SCAN can give a metal moments that are too large, or that the real one lacks, and can choose the wrong order."], "structure": {"cell": {"a": 4.18, "b": 5.931, "c": 12.545}, "sites": [["Ti", "2a", 0, 0, 0], ["Ti", "4i", 0, 0, 0.341], ["Ti", "4j", 0.5, 0, 0.1684], ["Co", "4h", 0, 0.2621, 0.5], ["Co", "8l", 0, 0.2443, 0.1706], ["Zn", "2d", 0.5, 0, 0.5]], "relaxed_in": "r²SCAN", "starting_structure": "a calculated one from the Alexandria database"}, "values": {"anisotropy_constant_MJ_per_m3": 0.016, "anisotropy_energy_meV_per_magnetic_atom": 0.0026, "easy_axis": "b", "hard_axis": "a", "direction_is_clear_of_the_k_point_error": true, "anisotropy_field_T": 0.14, "magnetic_hardness_parameter": 0.48, "bound_on_the_energy_product_kJ_per_m3": 18, "spin_magnetisation_T": 0.3, "orbital_moments_μB": {"spins along b": {"Ti1": -0.012, "Ti2": -0.013, "Ti3": -0.013, "Co1": 0.037, "Co2": 0.038}, "spins along c": {"Ti1": -0.011, "Ti2": -0.012, "Ti3": -0.012, "Co1": 0.033, "Co2": 0.039}}}, "ground_state": {"method": "r²SCAN", "program": "dft", "energy_above_hull_meV_per_atom": 2, "magnetic_order": "ferromagnetic"}, "notes_on_the_results": {"notes": ["Spin–orbit coupling is added to the collinear state by second variation. In r²SCAN the spin moments within atomic spheres are Ti1 −0.32, Ti2 −0.37, Ti3 −0.36, Co1 1.19, Co2 1.26, Zn −0.05 μB. The magnetic atoms are taken to be those of Co1 and Co2.", "The easiest direction is b. Spins along c cost 0.0026 meV per magnetic atom more, and along a, the hardest, 0.0028. The barrier between the first two is K = 0.0163 MJ/m³, to within about 0.0013 from the k-points and how they are summed.", "In meV per magnetic atom, the energy along c less that along b is made of +0.0026 from spin–orbit coupling in second variation with smearing, −0.0001 from removing the smearing and +0.0001 from the dipolar fields between the atoms (without a sample's shape). Half the change in each element's spin–orbit energy is Ti +0.0001, Co +0.0022, Zn +0.0002. That splits what two elements cause together equally between them, and would add up to the first part if second order were exact.", "Orbital moments are means over a site's atoms, projected on orthogonalised (Löwdin) atomic orbitals, in second variation, and positive where parallel to the atom's spin.", "The dipolar part is summed over the spin density of the run without spin–orbit coupling. It leaves out each atom's field on itself, taking an atom to be all the points that lie nearest to it. With touching spheres as the atoms, it would be +0.0002 meV per magnetic atom, in place of +0.0001.", "In its projected form, r²SCAN sees the spin density only along the direction that is being tested, so a tilt of the spins away from that direction has no exchange field. Symmetry lets the spins cant when they lie along some of these directions. The projected form leaves out the energy of that canting, which can exceed the whole anisotropy, and reverse its sign.", "The finest k-mesh has 1,944 points. The directions' energies are summed on it by tetrahedra, which have no smearing but converge more slowly with the k-mesh. The density, the spin and orbital moments and the elements' shares have a Gaussian smearing of 0.1 eV. The PAW data and the cutoff, of 561 eV, are the defaults of the DFT code."]}, "run_times": {"this_property": ["r²SCAN single point (12 atoms, 243 k-points, spin-polarised): 95 s on 4 vCPUs (Intel Xeon).", "NumPy and SciPy, dipolar sum over the spin density: 19 s on 4 vCPUs (Intel Xeon).", "r²SCAN single point with force-theorem magnetic anisotropy, continued from the converged state (12 atoms, 243 k-points, 1,944-point k-mesh for the non-self-consistent bands, spin-polarised): 23 min on 4 vCPUs (Intel Xeon).", "Together these used 1.7 vCPU-hours."]}}